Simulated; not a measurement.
{"material": "amorphous SiO₂/largely crystalline HfO₂ with an oxide layer of 75% Ac and 25% Pb", "family": "dipole layers between amorphous silica and largely crystalline hafnia", "design": {"dopant": "Pb", "codopant": "Ac", "share": 75}, "added_cations_1e14_per_cm2": {"Ac": 5.44, "Pb": 1.81}, "method": "Learned potentials made this structure. NEP89 quenched the two films, and PET-MAD relaxed them, and then, with every mass set to 25 u, melted the middle of the stack at 5000 K, held it at 3200 K for 4.5 ps, cooled it to 1400 K in 9 ps and then to 100 K, and relaxed it. r²SCAN at 500 eV (PAW, Γ point, dipole correction) then relaxed it for up to 12 steps, towards 0.12 eV/Å. Atoms tagged 0 stayed where the potentials put them, and those tagged 2 moved as one body. The undoped stacks' and crystalline oxides' values were calculated beforehand in the DFT code, with the same PAW files. A threshold shift is the vacuum step of a blank, which is the same stack with a layer of HfO₂, less this stack's.", "check_against_measurements": "This method missed its check: for six elements, differences between mean shifts were 0.32 V off, where 0.25 was allowed and predicting no change gives 0.44. That supports a large change's direction, and not its size. The other quantities are unchecked. No measured shift was compared for Ac. No measured shift was compared for Pb.", "limits": "There is no silicon channel, gate metal or fixed charge, and the layer was put at the interface by hand. The potentials have no explicit long-range electrostatics. PET-MAD's energies favour large dipoles more than r²SCAN's do, so it probably exaggerates differences between layers. The slab's free faces can set its gap. The melt's height is fixed by an assumed volume for each oxide, which the added thickness mostly repeats.", "note": "This is one small glass. Its step scatters from glass to glass by 0.6 to 1.2 V, depending on the layer, so only the mean of many is a prediction. A state's shares are as the DFT code divides it among the atoms, and another division would give other shares.", "zero_of_the_shifts": "The blank only adds HfO₂ to HfO₂, which should shift nothing, yet its vacuum step lies 0.26 ± 0.05 V from that of the stack with no layer, for an unknown cause. So the zero of these shifts is unsure by about that much, and those from the blank were mostly more negative than the measured ones.", "threshold_shift_of_all_cells_V": {"mean": -0.815, "standard_error": 0.072, "cells": 127, "mean_from_the_stack_with_no_layer": -0.549}, "r2SCAN": {"vacuum_step_hafnia_less_silica_eV": 0.972, "slab_gap_eV": 3.2, "highest_filled_state_shares": {"O": 0.96, "Si": 0.0, "Hf": 0.04, "Pb": 0.0, "Ac": 0.0}, "lowest_empty_state_shares": {"O": 0.59, "Si": 0.22, "Hf": 0.0, "Pb": 0.19, "Ac": 0.01}, "threshold_shift_V": -2.027, "largest_force_left_eV_per_angstrom": 0.065, "dopants": {"Ac": {"effective_coordination_number": 5.81, "oxygen_bond_angstrom": 2.552, "share_of_its_oxygens_on_Si": 0.23, "share_of_its_oxygens_on_Hf": 0.9}, "Pb": {"effective_coordination_number": 3.38, "oxygen_bond_angstrom": 2.33, "share_of_its_oxygens_on_Si": 0.75, "share_of_its_oxygens_on_Hf": 0.75}}, "Si_O_Si_bridges": 42, "oxygens_on_one_Si": 12, "O_O_bonds": 0}, "structure_from_the_learned_potentials": {"cell_angstrom": [10.5, 10.5, 30.0], "elements": "O Si O O O Si Si Si Si O O Si O O Si O O Si O O O Si O O O O O Si Si Si O O O O O Si O Si O Si O O O Si Si O O O Si Si O O Si O Si O O O O O O Si O O Si O O O O O O Si Hf O O Hf O Hf O Hf O O Hf O Hf O O O O O Hf Hf Hf O O Hf O O O Hf O Hf O Hf O O O O Hf Hf Hf Hf O Hf O O O Hf O O O O O Hf O Hf O O O O Hf O O O O Hf O O O O O Hf O O O Pb Ac Ac Ac O O Pb Ac Ac Ac O O O O O O O O", "tags": "0001011010000111101011011110001101000101110000011001111010000110010101112222112111222211111122212211222211112211122221122121221111122111212222111111111111111111111", "positions_angstrom": [[9.705, 2.914, 5.45], [5.353, 4.503, 6.86], [2.316, 9.972, 5.974], [6.069, 3.866, 10.761], [0.91, 6.389, 7.79], [8.33, 3.533, 14.181], [3.592, 9.856, 11.362], [0.956, 6.766, 6.191], [2.122, 7.419, 11.6], [6.154, 0.969, 8.056], [7.594, 1.298, 5.888], [10.492, 2.656, 8.6], [0.578, 3.699, 7.504], [0.837, 8.091, 12.3], [4.822, 2.853, 10.922], [1.595, 7.359, 10.087], [2.338, 10.239, 10.393], [9.18, 1.547, 6.226], [9.165, 7.469, 10.638], [6.654, 5.392, 6.481], [1.064, 3.668, 11.985], [6.256, 1.543, 13.315], [1.204, 1.643, 8.978], [5.448, 3.717, 16.677], [7.284, 7.405, 15.653], [5.295, 1.836, 12.054], [6.62, 6.376, 10.202], [7.882, 5.614, 7.487], [3.874, 9.891, 6.511], [2.011, 6.292, 8.976], [3.513, 8.224, 11.671], [7.259, 9.028, 9.873], [5.508, 2.968, 6.343], [2.401, 5.924, 12.217], [10.183, 0.298, 5.877], [0.75, 9.684, 6.44], [4.953, 0.424, 5.808], [7.752, 7.534, 9.728], [9.308, 1.839, 7.825], [2.249, 4.519, 11.356], [10.334, 9.897, 10.393], [3.604, 3.681, 11.624], [0.666, 5.363, 5.368], [6.073, 1.426, 6.49], [3.725, 6.947, 6.673], [9.153, 5.271, 6.642], [5.13, 4.514, 8.482], [2.118, 4.874, 9.776], [10.089, 2.983, 11.775], [10.303, 4.247, 6.183], [4.221, 5.457, 6.216], [9.888, 3.087, 10.103], [1.073, 0.022, 9.436], [9.168, 9.287, 12.647], [6.346, 4.89, 9.56], [3.804, 10.355, 8.075], [10.007, 1.48, 12.336], [2.442, 7.147, 5.737], [4.506, 8.368, 6.436], [0.769, 9.697, 8.073], [0.193, 8.203, 5.974], [10.002, 8.627, 11.462], [1.034, 6.871, 17.069], [7.91, 7.113, 8.137], [4.909, 0.551, 9.025], [4.916, 10.169, 10.416], [7.689, 4.542, 8.708], [4.414, 2.021, 9.611], [3.37, 6.848, 8.27], [3.486, 10.461, 12.836], [9.167, 2.299, 14.903], [7.818, 8.767, 16.385], [0.95, 6.651, 24.194], [0.942, 2.649, 22.626], [0.95, 5.174, 22.81], [4.448, 1.397, 24.206], [2.571, 9.017, 16.257], [3.618, 10.447, 14.906], [2.7, 5.501, 24.626], [1.105, 3.011, 20.477], [2.871, 6.519, 19.75], [8.208, 3.008, 18.91], [6.197, 4.06, 23.1], [6.2, 0.249, 24.632], [0.946, 1.394, 24.205], [7.946, 10.428, 22.811], [5.061, 1.83, 19.372], [10.269, 1.39, 20.359], [2.757, 9.398, 21.031], [0.933, 8.462, 19.044], [4.233, 7.816, 20.521], [4.257, 0.448, 20.492], [7.948, 6.65, 24.196], [4.444, 7.898, 22.618], [0.948, 10.429, 22.804], [8.395, 1.898, 20.583], [2.697, 2.691, 24.58], [7.943, 2.65, 22.62], [7.409, 0.55, 12.911], [0.949, 6.356, 18.972], [6.2, 7.94, 24.574], [7.947, 1.399, 24.204], [4.449, 10.425, 22.817], [2.698, 4.059, 23.104], [9.64, 3.82, 20.963], [0.816, 0.347, 18.105], [2.746, 3.974, 21.008], [8.009, 4.697, 15.233], [6.198, 9.312, 23.102], [9.697, 9.315, 23.09], [9.275, 0.302, 14.025], [0.652, 9.144, 17.075], [5.102, 5.69, 14.604], [4.448, 6.645, 24.201], [2.692, 7.943, 24.571], [9.69, 2.695, 24.582], [7.944, 7.9, 22.611], [0.944, 10.153, 20.17], [4.64, 8.593, 14.947], [9.699, 5.505, 24.624], [4.447, 5.174, 22.811], [9.522, 6.336, 19.641], [9.698, 7.946, 24.561], [6.42, 5.499, 16.315], [4.444, 2.646, 22.621], [2.696, 9.311, 23.096], [7.123, 5.434, 18.168], [1.048, 4.169, 18.784], [4.576, 0.225, 16.71], [7.619, 0.467, 19.525], [4.657, 8.764, 17.189], [9.699, 0.251, 24.622], [6.198, 5.499, 24.624], [9.759, 9.401, 20.984], [6.649, 9.103, 17.515], [8.127, 4.836, 19.782], [2.693, 0.248, 24.625], [5.771, 6.734, 20.111], [7.947, 5.178, 22.808], [0.95, 7.9, 22.607], [6.195, 2.691, 24.575], [9.696, 4.062, 23.105], [5.768, 9.447, 21.003], [0.151, 10.322, 15.374], [2.524, 1.581, 15.258], [6.119, 7.572, 13.658], [4.101, 3.411, 14.666], [4.6, 4.497, 19.51], [2.764, 6.594, 15.432], [2.205, 4.302, 15.699], [6.567, 4.084, 20.86], [8.014, 0.452, 10.569], [7.864, 8.492, 19.88], [6.533, 1.441, 17.5], [0.801, 2.426, 16.571], [2.372, 1.311, 20.271], [6.819, 2.999, 13.78], [7.894, 10.051, 15.401], [9.069, 3.874, 12.728], [9.155, 8.603, 17.272], [5.292, 1.157, 14.535], [4.633, 6.707, 17.09], [4.213, 9.328, 19.048]]}, "structure_after_r2SCAN": {"cell_angstrom": [10.5, 10.5, 30.0], "elements": "O Si O O O Si Si Si Si O O Si O O Si O O Si O O O Si O O O O O Si Si Si O O O O O Si O Si O Si O O O Si Si O O O Si Si O O Si O Si O O O O O O Si O O Si O O O O O O Si Hf O O Hf O Hf O Hf O O Hf O Hf O O O O O Hf Hf Hf O O Hf O O O Hf O Hf O Hf O O O O Hf Hf Hf Hf O Hf O O O Hf O O O O O Hf O Hf O O O O Hf O O O O Hf O O O O O Hf O O O Pb Ac Ac Ac O O Pb Ac Ac Ac O O O O O O O O", "tags": "0001011010000111101011011110001101000101110000011001111010000110010101112222112111222211111122212211222211112211122221122121221111122111212222111111111111111111111", "positions_angstrom": [[9.705, 2.914, 5.45], [5.353, 4.503, 6.86], [2.316, 9.972, 5.974], [6.078, 3.852, 10.725], [0.91, 6.389, 7.79], [8.295, 3.737, 13.985], [3.557, 9.922, 11.362], [0.956, 6.766, 6.191], [2.075, 7.479, 11.566], [6.154, 0.969, 8.056], [7.594, 1.298, 5.888], [10.492, 2.656, 8.6], [0.578, 3.699, 7.504], [0.774, 8.135, 12.249], [4.798, 2.871, 10.846], [1.596, 7.397, 10.042], [2.336, 10.231, 10.335], [9.18, 1.547, 6.226], [9.13, 7.502, 10.613], [6.654, 5.392, 6.481], [1.075, 3.678, 11.939], [6.22, 1.679, 13.225], [1.204, 1.643, 8.978], [5.478, 4.031, 16.434], [7.305, 7.7, 15.385], [5.248, 1.838, 11.947], [6.594, 6.39, 10.173], [7.882, 5.614, 7.487], [3.874, 9.891, 6.511], [2.011, 6.292, 8.976], [3.456, 8.29, 11.696], [7.206, 9.047, 9.826], [5.508, 2.968, 6.343], [2.354, 5.973, 12.149], [10.183, 0.298, 5.877], [0.75, 9.684, 6.44], [4.953, 0.424, 5.808], [7.718, 7.564, 9.717], [9.308, 1.839, 7.825], [2.236, 4.557, 11.318], [10.322, 9.922, 10.35], [3.619, 3.764, 11.527], [0.666, 5.363, 5.368], [6.073, 1.426, 6.49], [3.725, 6.947, 6.673], [9.153, 5.271, 6.642], [5.13, 4.514, 8.482], [2.092, 4.873, 9.733], [10.067, 3.099, 11.677], [10.303, 4.247, 6.183], [4.221, 5.457, 6.216], [9.898, 3.216, 10.018], [1.059, 0.032, 9.431], [9.073, 9.421, 12.523], [6.35, 4.899, 9.56], [3.804, 10.355, 8.075], [9.921, 1.587, 12.165], [2.442, 7.147, 5.737], [4.506, 8.368, 6.436], [0.769, 9.697, 8.073], [0.193, 8.203, 5.974], [9.944, 8.684, 11.425], [1.005, 7.212, 16.848], [7.91, 7.113, 8.137], [4.909, 0.551, 9.025], [4.898, 10.185, 10.414], [7.689, 4.542, 8.708], [4.378, 2.036, 9.536], [3.37, 6.848, 8.27], [3.382, 10.616, 12.765], [9.125, 2.503, 14.712], [7.808, 9.022, 16.2], [0.925, 7.146, 23.909], [0.917, 3.143, 22.341], [0.925, 5.669, 22.525], [4.423, 1.892, 23.922], [2.569, 9.29, 16.105], [3.52, 10.734, 14.862], [2.675, 5.995, 24.341], [1.099, 3.424, 20.223], [2.862, 6.926, 19.486], [8.234, 3.383, 18.603], [6.173, 4.555, 22.815], [6.175, 0.743, 24.348], [0.922, 1.888, 23.921], [7.921, 10.922, 22.527], [5.04, 2.24, 19.098], [10.253, 1.826, 20.062], [2.722, 9.851, 20.756], [0.906, 8.817, 18.848], [4.186, 8.234, 20.278], [4.238, 0.849, 20.188], [7.924, 7.144, 23.912], [4.42, 8.392, 22.334], [0.923, 10.924, 22.52], [8.383, 2.306, 20.304], [2.672, 3.185, 24.296], [7.918, 3.145, 22.336], [7.34, 0.646, 12.828], [0.938, 6.736, 18.755], [6.176, 8.435, 24.289], [7.923, 1.893, 23.92], [4.424, 10.92, 22.533], [2.673, 4.553, 22.82], [9.629, 4.245, 20.684], [0.759, 0.671, 17.824], [2.698, 4.446, 20.732], [7.996, 4.95, 14.966], [6.173, 9.806, 22.817], [9.672, 9.809, 22.806], [9.264, 0.492, 13.915], [0.638, 9.406, 16.879], [5.112, 5.989, 14.322], [4.424, 7.139, 23.916], [2.667, 8.438, 24.287], [9.666, 3.189, 24.298], [7.919, 8.394, 22.327], [0.916, 10.584, 19.882], [4.65, 8.892, 14.796], [9.674, 6.0, 24.339], [4.423, 5.668, 22.526], [9.513, 6.72, 19.396], [9.674, 8.44, 24.277], [6.397, 5.808, 16.06], [4.42, 3.141, 22.336], [2.672, 9.806, 22.812], [7.137, 5.854, 17.881], [1.027, 4.543, 18.492], [4.556, 0.471, 16.573], [7.627, 0.858, 19.264], [4.679, 9.006, 17.011], [9.675, 0.745, 24.337], [6.174, 5.993, 24.34], [9.743, 9.877, 20.72], [6.65, 9.333, 17.326], [8.139, 5.211, 19.472], [2.669, 0.743, 24.34], [5.728, 7.195, 19.82], [7.923, 5.672, 22.524], [0.926, 8.394, 22.323], [6.17, 3.186, 24.291], [9.672, 4.557, 22.82], [5.738, 9.909, 20.73], [0.195, 10.396, 15.06], [2.492, 1.903, 15.118], [6.064, 7.889, 13.438], [4.087, 3.689, 14.458], [4.587, 4.931, 19.191], [2.748, 6.922, 15.19], [2.227, 4.635, 15.521], [6.578, 4.535, 20.56], [7.967, 0.485, 10.605], [7.862, 8.853, 19.663], [6.546, 1.757, 17.249], [0.783, 2.886, 16.454], [2.349, 1.747, 19.955], [6.817, 3.162, 13.536], [7.886, 10.364, 15.287], [9.068, 4.059, 12.542], [9.156, 8.852, 17.05], [5.247, 1.406, 14.446], [4.628, 6.935, 16.853], [4.168, 9.687, 18.797]]}, "run_times": ["melt and quench of 2 cells with the learned potential PET-MAD, 64 runs (163 atoms): 2,033 to 6,212 s each on 4 vCPUs (AMD EPYC, Intel Xeon).", "r²SCAN relaxation, 128 runs (163 atoms): 341 to 1,994 s each on 16 vCPUs (AMD EPYC, Intel Xeon).", "HSE06 single point, 4 runs (163 atoms): 802 to 1,280 s each on 16 vCPUs (AMD EPYC, Intel Xeon)."]}